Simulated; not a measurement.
{"formula": "Cs2Ba3(P2O7)2", "space_group": "P2_12_12_1", "property": "relaxed structure and ground state", "method": {"name": "revPBE", "program": "dft", "in_general": "The crystal is relaxed with density functional theory in a plane-wave PAW code, using revPBE, a GGA functional, with spin. DFT starts from a learned potential's guess (PET-MAD or PET-OMat) where that lies near the starting structure, and from the starting structure too where the guess goes far. A few collinear magnetic orders are tried wherever a moment survives, and the relaxation keeps the starting symmetry unless such an order lowers it. All this is at 0 K, for perfectly ordered crystals, without zero-point energy, spin–orbit coupling, a Hubbard U or long-range dispersion forces."}, "structure": {"cell": {"a": 9.149, "b": 10.109, "c": 19.24}, "sites": [["Cs", "4a", 0.084, 0.1921, 0.1254], ["Cs", "4a", 0.2325, 0.6648, 0.824], ["Ba", "4a", 0.0659, 0.0424, 0.5027], ["Ba", "4a", 0.0846, 0.1603, 0.8847], ["Ba", "4a", 0.2526, 0.6753, 0.1617], ["P", "4a", 0.0159, 0.8707, 0.0107], ["P", "4a", 0.1045, 0.9612, 0.7173], ["P", "4a", 0.119, 0.9528, 0.2952], ["P", "4a", 0.2196, 0.5792, 0.4969], ["O", "4a", 0.0005, 0.4913, 0.7216], ["O", "4a", 0.038, 0.298, 0.555], ["O", "4a", 0.0366, 0.49, 0.2263], ["O", "4a", 0.0458, 0.7715, 0.0699], ["O", "4a", 0.0819, 0.8226, 0.6866], ["O", "4a", 0.1114, 0.0718, 0.6621], ["O", "4a", 0.1187, 0.6981, 0.5094], ["O", "4a", 0.1225, 0.46, 0.4588], ["O", "4a", 0.1531, 0.9807, 0.3728], ["O", "4a", 0.1397, 0.9703, -0.003], ["O", "4a", 0.1606, 0.3958, 0.942], ["O", "4a", 0.1692, 0.8109, 0.2767], ["O", "4a", 0.2147, 0.4786, 0.0641], ["O", "4a", 0.2268, 0.0548, 0.2506]], "relaxed_in": "revPBE", "starting_structure": "a measured one from the Crystallography Open Database", "before_relaxation": {"space_group": "P2_12_12_1", "cell": {"a": 9.017, "b": 9.606, "c": 18.689}, "sites": [["Cs", "4a", 0.0827, 0.1917, 0.1283], ["Cs", "4a", 0.2325, 0.6683, 0.8304], ["Ba", "4a", 0.0671, 0.0263, 0.5092], ["Ba", "4a", 0.0837, 0.147, 0.8845], ["Ba", "4a", 0.2485, 0.6662, 0.163], ["P", "4a", 0.0193, 0.8733, 0.0101], ["P", "4a", 0.1033, 0.9589, 0.7141], ["P", "4a", 0.1192, 0.9559, 0.2944], ["P", "4a", 0.2122, 0.5924, 0.4945], ["O", "4a", 0.0076, 0.4829, 0.7265], ["O", "4a", 0.0327, 0.3072, 0.5587], ["O", "4a", 0.0329, 0.4915, 0.2318], ["O", "4a", 0.0467, 0.7639, 0.0676], ["O", "4a", 0.0872, 0.817, 0.68], ["O", "4a", 0.1141, 0.0754, 0.6603], ["O", "4a", 0.1149, 0.7193, 0.5041], ["O", "4a", 0.1158, 0.4661, 0.4591], ["O", "4a", 0.1437, 0.9924, 0.3729], ["O", "4a", 0.1456, 0.9754, 0.0007], ["O", "4a", 0.1679, 0.3882, 0.9384], ["O", "4a", 0.1747, 0.8087, 0.2803], ["O", "4a", 0.225, 0.4612, 0.0643], ["O", "4a", 0.2344, 0.0559, 0.2519]]}}, "values": {"volume_Å3_per_atom": 19.34, "density_g_per_cm3": 3.83, "formation_energy_eV_per_atom": -2.49, "band_gap_eV": 4.76, "least_direct_gap_eV": 4.76, "magnetic_order": "none"}, "measured": ["The calculation began from the structure of COD 7037898 (Li et al., Dalton Transactions, 2016, doi:10.1039/c5dt05026j)."], "notes_on_the_results": {"notes": ["Relaxed Cs₂Ba₃(P₂O₇)₂: space group P2_12_12_1, 92 atoms in the primitive cell, 19.34 Å³ per atom, 3.83 g/cm³", "Neighbours: Cs1 has 11 O at 3.07 to 3.69 Å [1 more O at 3.92 Å]. Cs2 has 10 O at 3.17 to 3.85 Å [1 more O at 4.03 Å]. Ba1 has 8 O (7 at 2.70 to 3.11 and 1 at 3.52 Å) [3 more O at 4.12 to 4.22 Å]. Ba2 has 7 O at 2.63 to 3.08 Å. Ba3 has 7 O at 2.71 to 3.04 Å [distorted BaO₇ pentagonal bipyramid]. P1, P2, P3 and P4 have 4 O at 1.53 to 1.68 Å. O1, O2, O4, O6, O10 and O13 have 1 P at 1.54 to 1.55 Å, 2 Ba at 2.70 to 3.11 Å and 1 Cs at 3.29 to 3.65 Å. O3 has 1 P at 1.53 Å, 1 Ba at 2.99 Å and 3 Cs (1 at 3.23, 1 at 3.61 and 1 at 3.68 Å). O5 has 1 P at 1.53 Å, 1 Ba at 2.63 Å and 2 Cs at 3.28 and 3.38 Å. O7 has 1 P at 1.53 Å, 2 Ba at 2.79 and 3.52 Å and 2 Cs at 3.19 and 3.69 Å. O8 and O14 have 2 P at 1.66 to 1.68 Å (130 to 133° apart) and 2 Cs at 3.07 to 3.42 Å. O9 has 1 P at 1.55 Å, 2 Ba at 2.70 and 2.80 Å and 2 Cs at 3.64 and 3.85 Å. O11 has 1 P at 1.54 Å, 2 Ba at 2.71 and 2.76 Å and 1 Cs at 3.60 Å. O12 has 1 P at 1.55 Å, 2 Ba at 2.71 and 3.08 Å and 1 Cs at 3.22 Å. The shortest Ba–P distance is 3.40 Å and Cs–P 3.57 Å.", "Formation energy: −2.490 eV per atom, from bcc Cs (space group Im-3m), bcc Ba (space group Im-3m), black P (space group Cmce; measured enthalpies usually start from red P or else from white P, which lies higher) and O₂ molecules.", "Magnetism: no moments survive from a start with parallel spins.", "Band gap (revPBE): 4.76 eV, direct, at Γ."]}, "run_times": {"this_calculation": ["The learned potential PET-MAD, first guess at the structure, which DFT may not use (92 atoms): 31 s on 4 vCPUs (AMD EPYC).", "revPBE single point, 2 runs (92 atoms): 1.8 min (24 k-points) and 1.9 min (8 k-points, spin-polarised) on 16 vCPUs (Intel Xeon).", "revPBE relaxation (92 atoms, 8 k-points, 8 steps): 64 s on 16 vCPUs (Intel Xeon).", "revPBE single point with band energies, 2 runs (92 atoms, 8 k-points): 39 s (bands at 4 k-points) and 4.2 min (bands at 33 k-points) on 16 vCPUs (Intel Xeon).", "Together these used 2.6 vCPU-hours."]}}